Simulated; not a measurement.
{"property": "adsorption energy", "adsorbate": "BH3", "adsorbate_name": "borane", "adsorbate_formula": "H3B", "surface": "α-cristobalite SiO₂(101) with 4.9 single silanols per nm²", "series": ["Adsorption of compounds of B on α-cristobalite SiO₂(101) with 4.9 single silanols per nm², changing the ligands", "Adsorption of the compounds MH3 on α-cristobalite SiO₂(101) with 4.9 single silanols per nm², changing the central atom M", "Adsorption of BH3 on hydroxylated crystalline oxides, changing the oxide", "Adsorption of BH3 on hydroxylated SiO₂, changing its form and face", "Adsorption of BH3 on the metals, nitrides and oxides that meet in selective deposition, changing the surface"], "definition": "The energy of the slab with one adsorbate, less those of the relaxed clean slab and the free adsorbate, so that a negative one means binding. It has no zero-point, thermal or spin–orbit term.", "method": "Plane-wave PAW DFT, with a dipole correction and Gaussian smearing of 0.01 eV, extrapolated to none. r²SCAN+rVV10 relaxed the slabs at a cutoff of 570 eV with the Γ point. rev-vdW-DF2, RPBE-D3, HSE06-D3 and ωB97M-V are self-consistent single points on those structures, at 510 eV (570 for ωB97M-V). D3 is the dftd3 library's, with zero damping for RPBE and Becke–Johnson damping for HSE06. The free adsorbate is in a box, at Γ. The DFT code's cutoffs are the middle of a smooth edge, and its single points have its search for lower electronic states. The slab's runs have no spin, and that with the adsorbate was tested for a magnetic state.", "slab": "The slab was cut from the bulk crystal, with two sheets of tetrahedra. Its lowest layers are held at the bulk's places, and their cut bonds are capped with H. Its top was annealed with the learned potential PET-MAD-S 1.6, and r²SCAN+rVV10 then chose among several forms. Its cell has 64 O, 32 Si and 16 H, and one adsorbate on one side, which is 0.61 per nm².", "search": "The learned potential PET-MAD with D3 proposed poses from 80 starts and 48 further moves. DFT took a few steps in 10 trials, and went on to relax 4. The search was for the whole molecule, and didn't look for its reactions, whose products may lie much lower. Starts were put in contact, so a barrier may lie between the gas and a structure here.", "known_errors": "Against 14 measured energies of small molecules on hydroxylated silica, r²SCAN+rVV10 failed our check. It missed them by 0.51 eV on average (95% of their mean), mostly binding too strongly, and changes between like cases by 0.30 eV (326%). The other methods' errors in the energies were 83% in rev-vdW-DF2, 78% in RPBE-D3, 101% in HSE06-D3 and 93% in ωB97M-V. All but one of those cases set a powder against the best site of a small patch of glass, which has deep hollows and strained Si. They leave out additions across a Si–O bond, by a rule made after the first results. On quartz, the one crystal, r²SCAN+rVV10's error was 5%. None of those adsorbates had B. In 76 adsorptions of molecules on silicon and, less often, its oxide and nitride, mostly weak ones, the mean differences from our values corrected to CCSD(T) were 8% (0.05 eV) for r²SCAN+rVV10, 10% for rev-vdW-DF2, 12% for ωB97M-V, 15% for RPBE-D3 and 17% for HSE06-D3. In 70 random cases, two searches that were at least as thorough as this one differed by over 0.05 eV in five (by up to 1.2 eV, or about 50%), and in a sixth only one of them found a minimum with the molecule whole. So a lower structure is missed in a few per cent or more. In 25 cases, 1.3 to 2 times the area moved the energy by 0.02 eV on average (1%), and 0.19 at most. In 27 cases on nine crystalline faces, a slab half as thick again moved it by 0.01 eV on average (1%) and 0.08 at most, but on rutile TiO₂(110) the thickness moved it by up to 0.3 eV (12%).", "notes": ["The energies count from a single molecule, but its vapour can be largely dimers or larger clusters, from which it would bind less strongly."], "adsorption_energy_eV": {"r²SCAN+rVV10": -0.93, "rev-vdW-DF2": -0.88, "RPBE-D3": -0.78, "HSE06-D3": -0.96, "ωB97M-V": -0.84}, "agreement": "The 5 functionals agree on the sign. They span 0.18 eV, or 19% of r²SCAN+rVV10's value.", "the_same_from_half_of_B2H6_eV": {"r²SCAN+rVV10": 0.15, "rev-vdW-DF2": 0.14, "RPBE-D3": 0.24, "HSE06-D3": 0.13, "ωB97M-V": 0.12}, "log10_of_the_desorption_rate_per_s": {"about": "Only an estimate, which takes the binding energy for the barrier. Its prefactor of 1e15 per second is assumed, and could be off by two or three powers of ten. Each 0.1 eV of error in the energy is about another, and r²SCAN+rVV10 mostly binds too strongly, so the true rate is probably higher, and may lie outside the range. A reaction may come first.", "150 °C": {"r²SCAN+rVV10": 4, "range_over_the_functionals": [4, 6]}, "300 °C": {"r²SCAN+rVV10": 7, "range_over_the_functionals": [7, 8]}}, "in_r²SCAN+rVV10": {"geometry": {"about": "A bond here is a distance within 0.4 Å of the sum of two covalent radii, or 0.3 Å with H.", "binding": "Its B is bonded to 1 O of the surface.", "bonds_to_the_surface": {"adsorbate B (which had bonds to 3 H) to surface O (which had bonds to 1 H and 1 Si)": {"ang": [1.65], "bond_index_ICOBI": [0.6]}}, "height_of_its_lowest_B_over_the_outermost_O_ang": 1.26, "its_most_changed_bonds_free_and_adsorbed_ang": {"B–H": [[1.191, 1.216], [1.19, 1.208], [1.19, 1.197]]}, "angles_free_and_adsorbed_deg": {"at its bonded B": [[120.0, 120.0, 120.0], [112.6, 114.7, 114.9]]}, "largest_move_in_the_slab_but_for_H_ang": {"O": 0.28}, "shortest_distance_to_its_periodic_images_ang": 11.03}, "parts_of_the_energy_eV": {"straining_the_slab": 0.21, "straining_the_adsorbate": 0.53, "joining_the_two_in_those_shapes": -1.67}, "rVV10's_term_within_the_whole_eV": -0.09, "bader_charges_e": {"net_on_the_adsorbate's_atoms": -0.01, "at_its_closest_bonds_before_and_after": {"adsorbate B (which had bonds to 3 H)": [1.93, 1.95], "surface O (which had bonds to 1 H and 1 Si)": [-1.45, -1.48]}}, "dipole_of_the_free_adsorbate_debye": 0.0, "shift_of_the_vacuum_level_on_adsorption_eV": 0.33, "vibrations": {"about": "Harmonic and unscaled. The slab is fixed but for atoms bonded to the adsorbate (unless 6.5 or more times as heavy as their partner), so some modes are partly the slab's. The zero-point change is with all of it fixed. The adsorbed list has only modes with over 12% of their kinetic energy on the adsorbate. Modes against the surface are rough, and those under 100 cm⁻¹ aren't listed.", "free_per_cm": [2690, 2689, 2552, 1195, 1195, 1156], "adsorbed_per_cm": [2576, 2487, 2416, 1231, 1188, 1172, 1088, 926, 863, 723, 377, 273, 216, 178, 114], "change_of_zero_point_energy_on_adsorption_eV": 0.15}, "other_relaxed_structures": [{"binding": "Its B is bonded to 1 O of the surface.", "closest_bonds": ["adsorbate B (which had bonds to 3 H) to surface O (which had bonds to 1 H and 1 Si), 1.64 Å"], "energy_from_the_same_zero_eV": -0.9}], "structure": {"about": "In Å, from the slab's nearest atom, with z along the outward normal.", "cell_ang": [[12.857, 0.0, 0.0], [-2.052, 12.692, 0.0], [0.0, 0.0, 25.0]], "adsorbate": ["B 2.03 0.63 0.98", "H 1.61 1.72 0.67", "H 1.19 -0.24 1.08", "H 2.80 0.63 1.90"], "nearest_atoms_of_the_slab": ["H 0.00 0.00 0.00", "O 2.90 0.16 -0.34", "H 3.03 -0.81 -0.37", "H -0.34 2.88 0.13", "O -0.75 0.09 -0.61", "O 1.78 1.84 -2.05", "Si 3.12 1.01 -1.76", "O -0.94 3.55 -0.23", "O 4.38 2.00 -1.63", "Si -0.77 -0.61 -2.07", "O 0.12 -1.96 -2.13", "O 3.25 -2.93 -0.68"]}}, "orbital_levels_from_the_vacuum_eV": {"about": "A thin slab's edges differ from a thick crystal's, and may be those of either face. An empty level within 1.2 eV of the vacuum is left out.", "r²SCAN+rVV10": {"clean_slab_over_the_whole_zone": {"highest_filled": -8.31, "lowest_empty": -1.59}, "free_adsorbate": {"highest_filled": -8.79, "lowest_empty": -2.52}, "with_the_adsorbate_on_the_mesh": {"highest_filled": -7.62, "lowest_empty": -1.85, "shares_of_those_on_the_adsorbate": [0.82, 0.02]}}, "HSE06": {"clean_slab_over_the_whole_zone": {"highest_filled": -9.17, "lowest_empty": -1.4}, "free_adsorbate": {"highest_filled": -9.52, "lowest_empty": -2.35}, "with_the_adsorbate_on_the_mesh": {"highest_filled": -8.32, "lowest_empty": -1.62, "shares_of_those_on_the_adsorbate": [0.83, 0.03]}}}, "runs_below": "They are those on the slab with its adsorbate, and any that ran out of memory. The references' had like inputs, and are left out with their warnings. The first steps were stopped after six on purpose, which the DFT code can call a failure.", "run_times": ["search for poses with the learned potential PET-MAD-S 1.6.0 and D3 (116 atoms): 1,434 s on 16 vCPUs (AMD EPYC).", "r²SCAN+rVV10 first steps from several poses in the DFT code, 3 runs (116 atoms): 196 to 281 s each on 8 vCPUs (AMD EPYC).", "r²SCAN+rVV10 relaxation, 4 runs (116 atoms): 59 to 164 s each on 8 vCPUs (AMD EPYC).", "r²SCAN+rVV10 forces at displaced structures, for vibrations, in the DFT code (116 atoms): 834 s on 8 vCPUs (AMD EPYC).", "r²SCAN+rVV10 single point, 2 runs (116 atoms): 102 to 207 s each on 8 vCPUs (AMD EPYC).", "rev-vdW-DF2 and RPBE single points (116 atoms): 38 s on 8 vCPUs (AMD EPYC).", "HSE06 single point (116 atoms): 14 s on one H200.", "ωB97M-V single point (116 atoms): 22 s on one H200."]}